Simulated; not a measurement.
{"formula": "KLiIrBr6", "space_group": "P-31c", "property": "plasma frequency and Fermi velocity", "method": {"name": "r²SCAN+rVV10", "program": "The DFT code and BoltzTraP2 26.3.1", "known_error": "In our tests on 28 metals, its plasma frequencies missed the measured ones by 13% in the median and were mostly too high, most of all in the magnets Fe and FeSn, at 1.7 and 2.6 times the measured."}, "notes": ["BoltzTraP2 interpolated the bands from 294 irreducible k-points. The sums over the Fermi surface are at 300 K, without spin–orbit coupling, averaged over magnetic domains. The plasma frequency is Drude's, unscreened. All electrons are taken to have one mean free path λ, which isn't calculated. Correlations that make electrons heavier are left out.", "These are the figures of the magnetic order that is given, and can change much with that order.", "The remaining notes are on the crystal's structure and ground state.", "The ground state's two gaps alone don't show whether spin–orbit coupling has inverted the bands.", "Without a U, r²SCAN+rVV10 can turn an insulating oxide or halide with moments into a metal.", "The magnetic orders were compared without spin–orbit coupling, which is strong on Ir, and can change which is lowest.", "r²SCAN+rVV10 can give a metal moments that are too large, or that the real one lacks, and can choose the wrong order."], "caution": "Some of these results are doubtful; see the notes after them.", "values": {"plasma_frequency_eV": 0.22, "rms_fermi_velocity_1e5_m_per_s": 0.51, "resistivity_times_mean_free_path_1e-16_ohm_m2": 551, "lowest_plasma_frequency_eV": 0.19, "highest_plasma_frequency_eV": 0.23, "resistivity_times_mean_free_path_along_best_axis_1e-16_ohm_m2": 507, "resistivity_times_mean_free_path_along_worst_axis_1e-16_ohm_m2": 669, "spin_polarisation_of_current_percent": -100}, "structure": {"cell": {"a": 6.684, "c": 13.982}, "sites": [["K", "2b", 0, 0, 0], ["Li", "2c", "1/3", "2/3", 0.25], ["Ir", "2d", "2/3", "1/3", 0.25], ["Br", "12i", 0.0209, 0.378, 0.6466]], "relaxed_in": "r²SCAN+rVV10", "starting_structure": "a calculated one from the Alexandria database"}, "ground_state": {"method": "r²SCAN+rVV10", "program": "dft", "energy_above_hull_meV_per_atom": 73, "magnetic_order": "ferromagnetic", "kind_of_order_is_decided_in_this_method": false}, "notes_on_the_results": {"notes": ["The plasma frequency is 0.23 eV in the ab plane and 0.19 along c, with a root mean square of 0.22.", "The resistivity times λ is 507 × 10⁻¹⁶ Ω m² in the ab plane and 669 along c, with a harmonic mean of 551.", "The mean plasma frequency is 0.01 eV for the majority spin and 0.22 eV for the minority spin, which add in squares. In these sums the two spins have 0.00 and 0.22 states per eV and atom. With one relaxation time, the current's spin polarisation is 100%, in favour of the minority spin.", "A plasma frequency under 0.2 eV may be mostly the k-mesh's noise.", "The remaining notes are on the crystal's structure and ground state.", "The magnetic order is undecided, since the lowest states are too close to rank with confidence.", "A distortion to a lower symmetry strains the crystal by up to 1.2% and shifts atoms by up to 0.06 Å, which is averaged out in the structure that is given."]}, "run_times": {"this_property": ["r²SCAN+rVV10 single point with band energies, 5 runs (18 atoms, 180 k-points, spin-polarised): from 63 s to 1.7 min (both of those: bands at 320 k-points) on 16 vCPUs, summing to 6.5 min.", "BoltzTraP2, band interpolation and Boltzmann transport, 3 runs (18 atoms, 10 bands): from 2 s (44 irreducible k-points) to 3 s (294 irreducible k-points) on 4 vCPUs (Intel Xeon), summing to 8 s.", "Together these used 1.8 vCPU-hours."]}}